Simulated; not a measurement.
{"formula": "Ag2SbSe3", "space_group": "Cmc2_1", "property": "Mössbauer parameters", "of": {"nucleus": "121Sb"}, "method": {"name": "r²SCAN+rVV10", "program": "dft", "known_error": "In our tests its isomer shifts missed 16 measured ones by 0.5 mm/s on average, and its quadrupole couplings missed 83 measured ones of various elements, three of them Sb's, by 10% in the median."}, "notes": ["The parameters are for atoms at rest. Velocities are for the γ ray of 37.13 keV. The coupling is eQVzz, for the ground level's tabulated quadrupole moment Q of −543 mb (Stone, IAEA, INDC(NDS)-0833, 2021).", "The isomer shift is against InSb, from the density at the nucleus by a straight line that is fitted to the measured shifts of 16 sites. In our tests that line put InSb itself at +0.47 mm/s, and not at zero. How well it ranks similar crystals hasn't been tested.", "Spin–orbit coupling is left out, which can move the gradients at and beside Sb. In our tests it moved some heavy elements' by next to nothing, and Bi's in Bi₂Se₃ by over half."], "structure": {"cell": {"a": 12.174, "b": 8.157, "c": 6.821}, "sites": [["Ag", "8b", 0.1725, 0.1623, 0], ["Sb", "4a", 0, 0.3154, 0.4675], ["Se", "4a", 0, 0.3007, 0.8431], ["Se", "8b", 0.1697, 0.1424, 0.3793]], "relaxed_in": "r²SCAN+rVV10", "starting_structure": "a calculated one from the Alexandria database"}, "values": {"sites": {"Sb": {"isomer_shift_mm_per_s": -3.66, "quadrupole_coupling_mm_per_s": 5.3, "Vzz_1e21_V_per_m2": -12.1, "asymmetry": 0.08, "Vzz_axis": "at 60° to its shortest bond (to Se)"}}}, "ground_state": {"method": "r²SCAN+rVV10", "program": "dft", "energy_above_hull_meV_per_atom": 123, "magnetic_order": "none"}, "notes_on_the_results": {"notes": ["By Löwdin's projections, Sb's valence shell holds 1.76 s and 2.59 p electrons, of which the p orbital along the axis of Vzz holds 1.00 electrons, and the two across it 0.80 each on average. These counts move charge from anions to cations, so they compare only between sites with like neighbours, and to about 0.03 electron. In our tests an imbalance of under 0.2 electron followed the gradient poorly. In a few test crystals an s electron was worth about −19 mm/s of shift, and a p electron +1.", "The remaining notes are on the crystal's structure and ground state.", "Another structure of this formula, one from Alexandria in space group Pnma, lies 108 meV per atom below the crystal."]}, "run_times": {"this_property": ["r²SCAN+rVV10 single point with electric field gradients, 2 runs (12 atoms): 24 s (240 k-points) and 34 s (576 k-points) on 16 vCPUs (AMD EPYC).", "r²SCAN+rVV10 single point (12 atoms, 240 k-points): 32 s on 16 vCPUs (AMD EPYC).", "Together these used 24 vCPU-minutes."]}}